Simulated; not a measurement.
{"material": "amorphous Si₉₃La₇ oxide", "family": "silicate glasses and oxynitrides", "design": {"base": "Si", "second": "La", "second_percent": 7, "third": null, "third_percent": 0, "fourth": null, "fourth_percent": 0, "nitrogen": 0}, "nominal_atomic_percent": {"La": 2.36, "O": 66.27, "Si": 31.37}, "method": "One cell of this glass, which learned potentials quenched from the melt and DFT then relaxed. One cell's values scatter about the glass's. Springs kept the hot anions from pairing. So fast a quench leaves more disorder than a real glass has, and the composition may really crystallise or unmix. VASP then calculated the cells in r²SCAN+rVV10 at one k-point, without spin. A learned potential proposes how the ions follow a strain or a field, and directions in which it slides are pinned. That can leave one cell's modulus a fifth too high. The moduli are Voigt's averages, an upper bound. Neighbours are counted within 1.32 times the cation's usual distance to its three nearest anions, and their means are over the cations. The mean bond length averages each kind of bond's median. The formation energy is from the elements' crystals and molecules, with no correction. The electrons' responses are plain r²SCAN's. The spectrum is of independent electrons on a finer mesh, with the empty bands raised by HSE06's shift. Tauc's line is fitted where α is 30,000 to 200,000 per cm, and no gap is given where it ends well below the cells' lowest transitions. The index is at 633 nm, from ε∞ in a finite field, with that spectrum's dispersion.", "check_against_measurements": {"summary": "Against measurements on dense films and bulk glasses of oxides and oxynitrides, this method's mean error, and its root-mean-square error in a change, were: density 1% low and 5% (45 cases); Young's modulus 18% low and 21% (29 cases); index 1% high and 3% (34 cases); dielectric constant κ 3% low and 37% (76 cases); Tauc gap 13% low and 23% (31 cases, and 1 with no value). Over amorphous materials of all sorts, they were 1% high and 2% for 50 bond lengths, and 1% high and 13% for 53 coordination numbers. No formation energy or thermal conductivity was compared.", "properties": {"density": {"bar": "met", "least_change_taken_as_resolved": "12%"}, "Young's modulus": {"bar": "missed, with an error in a change of 21% (23% among films), against a bar of 11% and 64% for predicting no change", "least_change_taken_as_resolved": "26%"}, "refractive index": {"bar": "missed, with an error in a change of 4.1% among films, against a bar of 3.5% and 19% for predicting no change", "least_change_taken_as_resolved": "7%"}, "dielectric constant κ": {"bar": "missed, with an error in a change of 37% (45% among films), against a bar of 15% and 90% for predicting no change", "least_change_taken_as_resolved": "57%"}, "Tauc gap": {"bar": "missed, with an error in a change of 23%, against a bar of 9% and 39% for predicting no change", "least_change_taken_as_resolved": "26%"}, "mean bond length": {"bar": "missed, with an error in a change of 2.7% among films, against a bar of 2% and 22% for predicting no change", "least_change_taken_as_resolved": "4%"}, "mean coordination number": {"bar": "missed, with an error in a change of 13% (15% among films), against a bar of 10% and 69% for predicting no change", "least_change_taken_as_resolved": "17%"}}}, "atoms_in_the_cell": {"La": 2, "O": 67, "Si": 32}, "density_g_per_cm3": 2.28, "youngs_modulus_gpa": 63.723, "mean_coordination": 4.147, "mean_bond_length_angstrom": 1.698, "formation_energy_ev_per_atom": -3.013, "static_dielectric_constant": 4.094, "refractive_index": 1.454, "tauc_gap_ev": 7.116, "bulk_modulus_gpa": 36.216, "shear_modulus_gpa": 26.403, "electronic_dielectric_constant": 2.093, "hse06_gap_between_levels_at_gamma_ev": 6.567, "failures": [], "structure_from_the_learned_potential": {"cubic_cell_side_angstrom": 11.811, "positions_angstrom": {"La": [[10.275, 2.038, 10.454], [4.799, 2.177, 1.615]], "O": [[3.388, 11.671, 1.531], [4.633, 7.55, 3.834], [3.951, 2.092, 6.422], [1.372, 5.85, 0.647], [11.314, 0.307, 6.446], [0.29, 3.571, 0.032], [5.242, 6.703, 8.928], [5.833, 5.001, 10.901], [1.751, 9.912, 9.272], [2.846, 4.235, 5.358], [5.613, 7.74, 11.245], [2.277, 5.225, 7.791], [9.193, 1.706, 5.643], [3.181, 0.099, 8.076], [7.046, 3.514, 1.361], [1.314, 10.486, 0.559], [0.711, 0.457, 8.826], [3.847, 11.485, 4.268], [9.3, 4.186, 7.213], [10.79, 10.307, 8.353], [0.46, 1.156, 0.19], [0.854, 5.413, 9.96], [11.407, 2.975, 6.383], [8.172, 3.316, 3.766], [1.932, 1.884, 4.827], [1.438, 11.715, 3.21], [9.154, 1.808, 1.794], [6.244, 10.51, 4.31], [11.097, 3.411, 9.021], [1.823, 8.028, 11.097], [10.635, 5.727, 11.594], [5.309, 1.526, 8.635], [5.34, 8.966, 1.743], [9.546, 4.363, 1.759], [3.573, 6.145, 10.959], [7.3, 0.386, 9.901], [5.791, 7.17, 6.338], [8.418, 11.325, 2.967], [11.271, 1.463, 4.147], [5.236, 11.632, 6.538], [6.928, 1.147, 4.493], [1.048, 2.428, 2.374], [9.924, 0.9, 8.63], [4.702, 4.919, 7.04], [7.641, 2.767, 8.705], [3.241, 6.822, 5.925], [2.975, 9.454, 2.907], [2.82, 2.603, 0.454], [7.116, 5.278, 7.831], [6.393, 2.633, 10.952], [6.09, 0.396, 2.135], [8.721, 3.791, 11.13], [10.983, 11.13, 10.898], [11.293, 8.659, 10.223], [7.831, 5.724, 0.263], [7.098, 3.192, 6.163], [6.504, 10.179, 11.44], [10.735, 11.424, 1.665], [2.709, 0.084, 10.653], [3.902, 9.782, 11.574], [4.347, 9.295, 5.736], [1.145, 7.511, 8.518], [8.562, 11.694, 0.274], [8.804, 9.951, 10.153], [11.543, 5.461, 7.498], [3.301, 7.327, 1.49], [4.212, 2.647, 3.717]], "Si": [[0.339, 5.148, 11.44], [8.464, 3.235, 2.202], [4.933, 10.72, 5.244], [10.798, 1.646, 5.682], [4.42, 0.919, 7.415], [9.279, 5.063, 0.309], [3.223, 5.29, 6.499], [0.98, 1.422, 3.633], [3.318, 2.706, 5.043], [7.851, 2.336, 5.023], [4.519, 7.709, 5.455], [0.975, 5.904, 8.428], [1.06, 8.528, 9.765], [2.907, 11.061, 3.026], [2.095, 11.498, 9.178], [10.859, 3.981, 7.55], [10.401, 9.961, 9.885], [2.534, 6.863, 0.149], [9.198, 0.178, 1.734], [11.124, 0.06, 8.023], [1.29, 2.48, 0.778], [5.741, 6.047, 7.533], [7.773, 3.844, 7.487], [6.886, 11.726, 3.425], [7.074, 4.153, 11.56], [5.373, 9.16, 0.134], [7.761, 10.988, 10.872], [0.001, 11.426, 0.452], [2.849, 10.941, 0.143], [4.071, 8.299, 2.522], [5.108, 6.389, 10.51], [6.61, 1.83, 9.547]]}}, "structure_relaxed_by_dft": {"cubic_cell_side_angstrom": 11.788, "positions_angstrom": {"La": [[10.255, 2.006, 10.446], [4.796, 2.206, 1.574]], "O": [[3.369, 11.672, 1.533], [4.629, 7.54, 3.842], [3.934, 2.1, 6.404], [1.368, 5.823, 0.668], [11.289, 0.298, 6.426], [0.266, 3.555, 0.033], [5.184, 6.685, 8.903], [5.853, 4.982, 10.842], [1.755, 9.896, 9.268], [2.847, 4.235, 5.32], [5.593, 7.714, 11.219], [2.289, 5.178, 7.776], [9.149, 1.684, 5.658], [3.16, 0.105, 8.049], [7.052, 3.515, 1.367], [1.314, 10.448, 0.557], [0.696, 0.459, 8.819], [3.808, 11.479, 4.293], [9.282, 4.194, 7.208], [10.778, 10.271, 8.328], [0.463, 1.138, 0.192], [0.888, 5.384, 9.948], [11.371, 2.96, 6.378], [8.202, 3.317, 3.771], [1.895, 1.887, 4.827], [1.416, 11.694, 3.204], [9.152, 1.812, 1.773], [6.209, 10.502, 4.294], [11.073, 3.401, 9.02], [1.842, 7.996, 11.08], [10.626, 5.737, 11.55], [5.27, 1.545, 8.639], [5.352, 8.942, 1.743], [9.554, 4.368, 1.746], [3.575, 6.084, 10.974], [7.275, 0.38, 9.861], [5.792, 7.169, 6.334], [8.381, 11.308, 2.951], [11.215, 1.466, 4.128], [5.236, 11.624, 6.543], [6.892, 1.17, 4.455], [1.03, 2.43, 2.363], [9.891, 0.883, 8.615], [4.715, 4.901, 7.002], [7.615, 2.772, 8.691], [3.243, 6.813, 5.938], [2.986, 9.451, 2.899], [2.808, 2.612, 0.432], [7.107, 5.286, 7.842], [6.393, 2.617, 10.948], [6.055, 0.394, 2.1], [8.721, 3.79, 11.101], [10.967, 11.09, 10.872], [11.284, 8.62, 10.199], [7.822, 5.723, 0.262], [7.079, 3.209, 6.15], [6.496, 10.152, 11.405], [10.706, 11.391, 1.662], [2.709, 0.096, 10.636], [3.897, 9.766, 11.563], [4.33, 9.291, 5.744], [1.178, 7.483, 8.501], [8.546, 11.688, 0.252], [8.787, 9.918, 10.119], [11.534, 5.443, 7.493], [3.305, 7.306, 1.504], [4.175, 2.609, 3.683]], "Si": [[0.343, 5.131, 11.419], [8.476, 3.241, 2.2], [4.912, 10.718, 5.248], [10.757, 1.634, 5.67], [4.401, 0.935, 7.405], [9.276, 5.072, 0.297], [3.226, 5.267, 6.478], [0.954, 1.426, 3.623], [3.295, 2.692, 5.017], [7.826, 2.337, 5.015], [4.513, 7.708, 5.462], [0.998, 5.876, 8.416], [1.08, 8.502, 9.749], [2.896, 11.059, 3.028], [2.089, 11.486, 9.166], [10.838, 3.967, 7.548], [10.388, 9.92, 9.858], [2.535, 6.83, 0.17], [9.173, 0.181, 1.722], [11.098, 0.05, 8.003], [1.28, 2.472, 0.768], [5.73, 6.041, 7.521], [7.756, 3.851, 7.48], [6.847, 11.715, 3.398], [7.078, 4.146, 11.535], [5.368, 9.139, 0.131], [7.749, 10.962, 10.833], [11.787, 11.387, 0.455], [2.843, 10.924, 0.149], [4.077, 8.29, 2.525], [5.092, 6.361, 10.486], [6.589, 1.828, 9.53]]}}, "run_times": ["melt and quench on the learned potential PET-MAD-S 1.6, 6 runs (98 to 101 atoms): 2,945 to 5,083 s each on 4 vCPUs (AMD EPYC, Intel Xeon).", "r²SCAN+rVV10 relaxation in VASP, 6 runs (98 to 101 atoms): 247 to 1,398 s each on 16 vCPUs (AMD EPYC, Intel Xeon).", "r²SCAN response to a field in VASP, 4 runs (98 to 101 atoms): 908 to 2,475 s each on 16 vCPUs (AMD EPYC, Intel Xeon).", "r²SCAN+rVV10 force constants in VASP, 4 runs (98 to 101 atoms): 487 to 1,008 s each on 16 vCPUs (AMD EPYC, Intel Xeon).", "r²SCAN+rVV10 elastic constants in VASP, 6 runs (98 to 101 atoms): 761 to 1,319 s each on 16 vCPUs (AMD EPYC, Intel Xeon).", "HSE06 levels in VASP, 4 runs (98 to 101 atoms): 157 to 538 s each on 16 vCPUs (AMD EPYC, Intel Xeon).", "r²SCAN optical spectrum in VASP, 4 runs (98 to 101 atoms): 435 to 1,452 s each on 16 vCPUs (AMD EPYC, Intel Xeon)."]}